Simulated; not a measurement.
{"material": "amorphous Al₀.₅Hf₀.₅O₁.₀₇N₀.₄₆ on Si", "family": "amorphous insulators on silicon, germanium and other cubic channels", "design": {"channel": "Si", "host": "Hf", "guest": "Al", "share": 0.5, "nitrogen": 0.3}, "what": "one cell of amorphous Al₀.₅Hf₀.₅O₁.₀₇N₀.₄₆", "formula": "Al22Hf22N20O47", "method": "Quenched from the melt with the learned potential PET-MAD, which also gave the vibrations, and relaxed with its cell in r²SCAN (our DFT code). The gap with vibrations is from one snapshot, so its difference from the gap at rest is noisy. A gap is at Γ. It passes over one filled level for every 20 anions, and up to as many empty ones that are spread over fewer than ten atoms. The optical permittivity is from r²SCAN in VASP.", "check_against_measurements": {"summary": "This method failed its check, against internal photoemission from one group on 12 channels and photoemission from seven groups on silicon. Between channels, a change in the insulator's conduction edge over the channel's valence edge was 0.68 eV off (root mean square), where 0.5 was allowed and predicting no change gives 0.70. A change of insulator was 0.69 eV off for electrons, against 0.64, and 0.87 for holes, against 0.92. Without silica, both were about twice as far off as predicting no change. Against internal photoemission, the conduction edges of insulators other than silica lay 0.5 eV too low on silicon, on average, and 0.5 eV too high on germanium. Barriers for holes were 0.7 eV too high on average, and Al₂O₃'s and HfO₂'s on silicon 0.9 to 2.3 eV too high. Nine of the alloy channels weren't compared, SiGe among them. The channel's gap, which the barrier for electrons subtracts, is unchecked, as are the density, the permittivity and the bonds.", "properties": {}}, "caveats": ["By our own rule, a cell is partly crystallised if its cations' strongest Bragg peak is over half a perfect crystal's. Glassy ones have 0.15 to 0.4 of it, and some lie between.", "The hybrid's gaps of these glasses can miss those of real films by about 2 eV either way. Silica's is 9.9 eV against a measured 8.9 (Afanas'ev and Stesmans, 2000)."], "quench_ps": 13.8, "partly_crystallised": false, "density_g_cm3": 6.871, "optical_permittivity_zz": 4.282, "gap_ev": {"r2scan": 3.471, "hse06": 4.333, "dielectric_dependent_pbe0": 4.946, "dielectric_dependent_pbe0_with_vibrations": 4.73}, "cations": {"Al": {"anions_around": 4.364, "median_bond_angstrom": 1.846}, "Hf": {"anions_around": 6.273, "median_bond_angstrom": 2.131}}, "largest_force_left_ev_angstrom": 0.031, "structure_from_learned_potential": {"lattice_angstrom": [[11.064, 0.0, 0.0], [0.0, 11.064, 0.0], [0.0, 0.0, 11.064]], "sites_fractional": [["O", 0.6537, 0.3445, 0.8064], ["Al", 0.1017, 0.0056, 0.3554], ["O", 0.5842, 0.8836, 0.6299], ["N", 0.2262, 0.423, 0.2593], ["Al", 0.9583, 0.9937, 0.5998], ["O", 0.0345, 0.0772, 0.718], ["Al", 0.391, 0.0881, 0.1076], ["N", 0.3017, 0.6859, 0.2187], ["O", 0.6029, 0.7132, 0.4409], ["Hf", 0.5002, 0.2628, 0.548], ["O", 0.0177, 0.479, 0.404], ["Hf", 0.7872, 0.2422, 0.7478], ["O", 0.9488, 0.986, 0.3211], ["Hf", 0.9762, 0.8275, 0.2256], ["O", 0.0144, 0.0347, 0.0938], ["O", 0.4116, 0.077, 0.2725], ["O", 0.418, 0.3384, 0.6819], ["Hf", 0.6363, 0.5266, 0.8641], ["Al", 0.6306, 0.5891, 0.5471], ["O", 0.0214, 0.6469, 0.2412], ["O", 0.7295, 0.4195, 0.0124], ["Al", 0.1176, 0.575, 0.4984], ["Al", 0.915, 0.5619, 0.8603], ["O", 0.1652, 0.1184, 0.9345], ["Hf", 0.3414, 0.8594, 0.2561], ["O", 0.337, 0.7718, 0.833], ["N", 0.1116, 0.9976, 0.5138], ["N", 0.0175, 0.2647, 0.1565], ["Al", 0.0179, 0.7287, 0.6598], ["Hf", 0.8914, 0.1174, 0.2063], ["O", 0.1142, 0.8965, 0.8889], ["N", 0.3548, 0.871, 0.4373], ["Hf", 0.5222, 0.7623, 0.7777], ["N", 0.9042, 0.4282, 0.7695], ["O", 0.926, 0.8481, 0.6388], ["Hf", 0.0794, 0.3206, 0.3286], ["O", 0.431, 0.717, 0.6172], ["Hf", 0.8699, 0.5853, 0.3393], ["N", 0.6314, 0.6143, 0.709], ["Al", 0.0616, 0.7593, 0.9386], ["O", 0.1795, 0.6698, 0.9833], ["Al", 0.8052, 0.2046, 0.4753], ["Hf", 0.2815, 0.2682, 0.9046], ["N", 0.2936, 0.2179, 0.091], ["O", 0.9933, 0.5801, 0.5992], ["O", 0.8243, 0.3239, 0.5798], ["N", 0.92, 0.2212, 0.8784], ["Hf", 0.6202, 0.3927, 0.3218], ["Al", 0.8401, 0.6463, 0.0584], ["O", 0.3207, 0.9531, 0.0668], ["N", 0.8124, 0.0807, 0.5873], ["O", 0.2726, 0.9679, 0.6896], ["O", 0.0053, 0.6815, 0.8134], ["Al", 0.1391, 0.152, 0.1048], ["Hf", 0.6763, 0.8171, 0.2916], ["O", 0.9176, 0.2173, 0.365], ["O", 0.1128, 0.3633, 0.9427], ["N", 0.3297, 0.5121, 0.0438], ["O", 0.9482, 0.5292, 0.0208], ["O", 0.7798, 0.6369, 0.9118], ["N", 0.7355, 0.9781, 0.192], ["O", 0.7831, 0.4442, 0.2752], ["Hf", 0.9117, 0.3417, 0.027], ["Al", 0.5323, 0.0708, 0.7972], ["O", 0.5486, 0.0938, 0.0777], ["O", 0.3849, 0.116, 0.8465], ["Al", 0.3464, 0.4656, 0.3746], ["Hf", 0.3851, 0.3734, 0.1443], ["Al", 0.8741, 0.4736, 0.6096], ["N", 0.1795, 0.2935, 0.723], ["O", 0.8576, 0.7711, 0.3563], ["O", 0.1762, 0.2455, 0.4636], ["O", 0.7816, 0.2083, 0.0935], ["O", 0.6648, 0.1315, 0.8778], ["O", 0.6181, 0.9611, 0.4128], ["Al", 0.3089, 0.1744, 0.3754], ["Hf", 0.1826, 0.576, 0.1469], ["Al", 0.4955, 0.82, 0.5067], ["Hf", 0.6757, 0.9767, 0.9944], ["O", 0.1766, 0.1242, 0.2773], ["N", 0.2707, 0.5083, 0.5221], ["O", 0.4577, 0.3297, 0.9625], ["Hf", 0.6253, 0.2714, 0.9993], ["N", 0.4798, 0.5054, 0.2628], ["N", 0.1647, 0.7288, 0.5789], ["O", 0.4058, 0.3085, 0.3815], ["O", 0.2887, 0.5451, 0.7622], ["O", 0.568, 0.4434, 0.4973], ["N", 0.5051, 0.6373, 0.936], ["Al", 0.2805, 0.4118, 0.6642], ["Al", 0.0399, 0.3277, 0.8058], ["Al", 0.2964, 0.6427, 0.6313], ["Hf", 0.9916, 0.0422, 0.8943], ["N", 0.5427, 0.9226, 0.875], ["O", 0.9456, 0.7726, 0.05], ["O", 0.5603, 0.2866, 0.1822], ["O", 0.8346, 0.9604, 0.9182], ["N", 0.5188, 0.8117, 0.1991], ["O", 0.1452, 0.878, 0.2675], ["Al", 0.6643, 0.0065, 0.5673], ["Al", 0.3232, 0.6181, 0.9076], ["N", 0.6519, 0.2152, 0.4046], ["O", 0.7538, 0.6685, 0.1863], ["Al", 0.2324, 0.8808, 0.5501], ["Hf", 0.5994, 0.0918, 0.2728], ["Hf", 0.1976, 0.1299, 0.6216], ["Hf", 0.464, 0.6414, 0.1352], ["O", 0.3649, 0.1362, 0.5245], ["Hf", 0.2936, 0.945, 0.8775], ["O", 0.7848, 0.5563, 0.5031], ["O", 0.5809, 0.1271, 0.6518]]}, "structure_after_r2scan": {"lattice_angstrom": [[10.947, -0.225, 0.196], [-0.225, 11.144, 0.013], [0.196, 0.013, 11.008]], "sites_fractional": [["O", 0.6995, 0.354, 0.8501], ["Al", 0.1011, 0.9995, 0.3567], ["O", 0.5888, 0.8841, 0.6332], ["N", 0.2412, 0.4279, 0.2651], ["Al", 0.9557, 0.9913, 0.6008], ["O", 0.0343, 0.0652, 0.7217], ["Al", 0.39, 0.0924, 0.1154], ["N", 0.3287, 0.691, 0.2132], ["O", 0.6058, 0.7235, 0.4302], ["Hf", 0.5033, 0.2654, 0.5439], ["O", 0.0285, 0.4665, 0.4075], ["Hf", 0.7997, 0.2377, 0.7579], ["O", 0.9487, 0.9793, 0.318], ["Hf", 0.9906, 0.8229, 0.2101], ["O", 0.0143, 0.0287, 0.0967], ["O", 0.4075, 0.0751, 0.2788], ["O", 0.4361, 0.3475, 0.6891], ["Hf", 0.6164, 0.5175, 0.8533], ["Al", 0.6051, 0.5925, 0.5374], ["O", 0.0462, 0.6519, 0.251], ["O", 0.642, 0.463, 0.0515], ["Al", 0.1124, 0.5649, 0.5112], ["Al", 0.904, 0.5494, 0.8622], ["O", 0.1687, 0.1132, 0.9353], ["Hf", 0.3486, 0.861, 0.2578], ["O", 0.3296, 0.7712, 0.8174], ["N", 0.1127, 0.9875, 0.515], ["N", 0.0385, 0.2556, 0.161], ["Al", 0.9998, 0.7262, 0.6562], ["Hf", 0.8927, 0.117, 0.2123], ["O", 0.1126, 0.89, 0.8875], ["N", 0.3579, 0.8589, 0.4438], ["Hf", 0.5121, 0.78, 0.7833], ["N", 0.9245, 0.4288, 0.751], ["O", 0.9135, 0.8469, 0.6401], ["Hf", 0.0956, 0.3136, 0.3326], ["O", 0.4577, 0.6903, 0.6122], ["Hf", 0.8935, 0.5838, 0.3556], ["N", 0.6767, 0.568, 0.6842], ["Al", 0.0621, 0.7468, 0.9337], ["O", 0.1791, 0.6608, 0.9837], ["Al", 0.8022, 0.2169, 0.4833], ["Hf", 0.2932, 0.2677, 0.9026], ["N", 0.3009, 0.2209, 0.0901], ["O", 0.9473, 0.6019, 0.5596], ["O", 0.7891, 0.3309, 0.5929], ["N", 0.9375, 0.2158, 0.8752], ["Hf", 0.6347, 0.4172, 0.316], ["Al", 0.7698, 0.5657, 0.0786], ["O", 0.3115, 0.9627, 0.0695], ["N", 0.8182, 0.0869, 0.588], ["O", 0.271, 0.962, 0.6894], ["O", 0.9956, 0.6732, 0.8096], ["Al", 0.1493, 0.1389, 0.1062], ["Hf", 0.6758, 0.8261, 0.2802], ["O", 0.916, 0.2236, 0.367], ["O", 0.123, 0.3685, 0.9376], ["N", 0.3452, 0.5151, 0.0417], ["O", 0.9195, 0.5072, 0.021], ["O", 0.7639, 0.6079, 0.9136], ["N", 0.7321, 0.0023, 0.1977], ["O", 0.7983, 0.4923, 0.2316], ["Hf", 0.9551, 0.3307, 0.0268], ["Al", 0.5345, 0.0822, 0.8008], ["O", 0.5487, 0.1031, 0.0804], ["O", 0.3821, 0.1209, 0.8341], ["Al", 0.3686, 0.4634, 0.3896], ["Hf", 0.3951, 0.3809, 0.1468], ["Al", 0.8187, 0.4898, 0.621], ["N", 0.1942, 0.287, 0.7242], ["O", 0.848, 0.7543, 0.3175], ["O", 0.1756, 0.2343, 0.4717], ["O", 0.7966, 0.238, 0.0987], ["O", 0.6655, 0.136, 0.88], ["O", 0.6126, 0.9681, 0.4184], ["Al", 0.3088, 0.1677, 0.3828], ["Hf", 0.2031, 0.5797, 0.157], ["Al", 0.5036, 0.8246, 0.5058], ["Hf", 0.6526, 0.9648, 0.0151], ["O", 0.1792, 0.1223, 0.2818], ["N", 0.2691, 0.5059, 0.5293], ["O", 0.4681, 0.3275, 0.9531], ["Hf", 0.6328, 0.2759, 0.0132], ["N", 0.4912, 0.511, 0.2611], ["N", 0.1596, 0.7164, 0.59], ["O", 0.4032, 0.3017, 0.3823], ["O", 0.2951, 0.5417, 0.7658], ["O", 0.5244, 0.4575, 0.4825], ["N", 0.5052, 0.6531, 0.9188], ["Al", 0.2943, 0.4113, 0.6669], ["Al", 0.0516, 0.3334, 0.7949], ["Al", 0.3011, 0.6415, 0.6346], ["Hf", 0.9887, 0.0303, 0.901], ["N", 0.5174, 0.9342, 0.8785], ["O", 0.9549, 0.7696, 0.0496], ["O", 0.5661, 0.2864, 0.1962], ["O", 0.8178, 0.9636, 0.9361], ["N", 0.5283, 0.847, 0.1715], ["O", 0.1572, 0.8803, 0.2675], ["Al", 0.6657, 0.0133, 0.5698], ["Al", 0.3225, 0.6179, 0.9079], ["N", 0.6531, 0.2321, 0.4084], ["O", 0.689, 0.6873, 0.1481], ["Al", 0.2278, 0.8731, 0.5535], ["Hf", 0.5957, 0.1057, 0.2809], ["Hf", 0.1995, 0.1223, 0.6286], ["Hf", 0.4957, 0.6492, 0.1233], ["O", 0.3693, 0.1339, 0.5298], ["Hf", 0.2936, 0.9502, 0.8781], ["O", 0.7458, 0.5217, 0.4577], ["O", 0.5825, 0.1307, 0.6516]]}, "run_times": ["r²SCAN and HSE06 on the channel's crystal in our DFT code (8 atoms): 26 s on 16 vCPUs (Intel Xeon).", "melt, quench and vibrations of the glass with PET-MAD, 6 runs (111 atoms): 2,237 to 5,123 s each on 4 vCPUs (AMD EPYC).", "r²SCAN relaxation of the glass in our DFT code, 6 runs (111 atoms): 168 to 415 s each on 16 vCPUs (AMD EPYC, Intel Xeon).", "levels of the glass in our DFT code, once with HSE06 and twice with dielectric-dependent PBE0, 6 runs (111 atoms): 306 to 1,129 s each on 16 vCPUs (AMD EPYC, Intel Xeon).", "melt and quench of the insulator on the channel with PET-MAD, 10 runs (228 atoms): 511 to 2,838 s each on 16 vCPUs (AMD EPYC, Intel Xeon).", "r²SCAN relaxation of the stack in our DFT code, 10 runs (228 atoms): 135 to 395 s each on 16 vCPUs (AMD EPYC, Intel Xeon)."]}